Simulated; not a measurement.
{"material": "amorphous Sb₁₈Ge₅S₅₈Te₁₉", "nominal_atomic_percent": {"Ge": 5.0, "S": 58.0, "Sb": 18.0, "Te": 19.0}, "how_its_cells_were_made": "A learned potential (a NEP) cooled 6 melts of about 100 atoms (starting temperature 1200 K) at 0.7 K/ps, under 0.3 GPa, and another, PET-MAD, annealed them. VASP, in r²SCAN+rVV10 without spin, then relaxed each glass's atoms and volume at 0 K. The melts were cooled under a load, which was chosen to bring six trial glasses near their measured densities. So fast a quench leaves more disorder than a real glass has, and the composition may really crystallise or unmix.", "cells": 6, "density": {"method": "The volume that VASP's r²SCAN+rVV10 gave after the learned potential's quench.", "known_error": "It was about 4% under the measured density in 32 chalcogenide glasses and films.", "g_per_cm3": 3.95}, "thermal_conductivity": {"method": "Calculated by the harmonic theory of Allen and Feldman, in r²SCAN+rVV10 without spin, by our plane-wave PAW DFT code. That relaxed each cell's atoms again at its volume, to 0.003 eV/Å, and found its force constants by perturbation theory, at 300 eV and Γ. They were interpolated to 4×4×4 wavevectors, with the long-ranged forces of the Born charges. Those forces are left out in cells 1, 2, 3 and 4, where the filled and empty levels at that k-point, which may be a defect's, lie within 0.5 eV, and the levels there are smeared by 0.05 eV. A mode's diffusivity sums its couplings to the others by the heat flux, and we gave that sum's delta function a Gaussian's standard deviation of 0.46 to 0.47 meV, which is four spacings of the lower half of the modes. The modes have Bose–Einstein statistics, and the structure is frozen at every temperature. Anharmonicity, the long free paths of sound waves, any electrons' heat and a film's interfaces are left out.", "known_error": "It usually reads low, and it failed its check on changes. For about 35 chalcogenide glasses and films at room temperature, it gave a median of about 0.75 of the measured value, and 0.6 to 1.15 for eight in ten. Most bulk selenides read about 0.7, as did Ge₂Sb₂Te₅, the best-measured film, while one laboratory's films and two Te-rich glasses mostly read high. It followed the changes among bulk Ge–Ga–Se glasses, but among like tellurides it did worse than assuming none. Other temperatures are unchecked, and many such glasses soften or crystallise below 600 K.", "numerical_tests": "In tests on about ten chalcogenide cells, another k-point moved the value at 300 K by up to 4%, and the recommended 500 eV by about 1% at most. Leaving out the Born charges' forces lowered it by 2 to 6%. VASP's force constants, with our own sum, gave 7% more in one cell. Twice the atoms moved GeSe₂'s by −1 ± 3%.", "cautions": ["Some of these results are doubtful; see the notes after them."], "at_300_k_w_per_m_k": 0.162, "its_standard_error_over_the_cells": 0.006, "by_cell_at_300_k_w_per_m_k": {"1": 0.169, "2": 0.15, "3": 0.147, "4": 0.181, "5": 0.176, "6": 0.148}, "thermal_diffusivity_at_300_k_mm2_per_s": 0.122, "by_temperature_w_per_m_k": {"100 K": 0.142, "150 K": 0.153, "200 K": 0.158, "250 K": 0.16, "300 K": 0.162, "400 K": 0.164, "500 K": 0.164, "600 K": 0.165}, "notes_on_the_results": {"cautions": ["In cells 1, 4 and 5, some interpolated modes away from Γ are imaginary, and are left out."]}}, "minimum_thermal_conductivity": {"method": "Cahill and Pohl's formula, for comparison, with the speeds of sound from Voigt's averages of VASP's r²SCAN+rVV10 elastic constants. For those a learned potential proposed how the ions follow a strain.", "known_error": "It reads high. For about 35 chalcogenides, the value at 300 K was a median 1.3 times the measured one, and 1.1 to 2.1 for eight in ten. Such cells' Young's moduli average about 14% under the measured ones, so the speeds are probably a little low.", "longitudinal_and_transverse_speeds_km_per_s": [2.46, 1.33], "at_300_k_w_per_m_k": 0.3, "at_high_temperature_w_per_m_k": 0.3}, "thermodynamics": {"method": "Our harmonic sums over the same r²SCAN+rVV10 modes of our DFT code, at constant volume.", "known_error": "They weren't checked against measurements. They leave out anharmonicity, expansion, the glass transition and the configurational entropy.", "heat_capacity_j_per_g_k": {"100 K": 0.229, "150 K": 0.28, "200 K": 0.309, "250 K": 0.326, "300 K": 0.337, "400 K": 0.348, "500 K": 0.354, "600 K": 0.357}, "vibrational_entropy_at_300_k_j_per_k_and_mole_of_atoms": 38.0, "zero_point_energy_mev_per_atom": 32.3}, "vibrations": {"method": "Our sums over the same harmonic r²SCAN+rVV10 modes and Allen–Feldman diffusivities of our DFT code, with the cells pooled. A participation ratio is 1 where all atoms share a mode's energy equally.", "known_error": "They weren't checked against measurements. In four cells of various glasses, VASP's wavenumbers agreed within about 5 cm⁻¹ (root mean square). So small a cell describes the lowest band poorly, and overstates a localised mode's participation ratio.", "columns": ["per cent of the modes", "their mean diffusivity in mm²/s", "per cent of the conductivity at 300 K", "their mean participation ratio at Γ", "per cent of the infrared intensity at Γ, by the Born charges of cells 5 and 6"], "by_wavenumber_per_cm": {"0 to 50": [15.0, 0.323, 43.0, 0.33, 2.5], "50 to 100": [21.2, 0.166, 31.1, 0.35, 6.6], "100 to 150": [17.1, 0.092, 13.5, 0.3, 11.4], "150 to 200": [11.0, 0.047, 4.3, 0.16, 14.8], "200 to 250": [5.2, 0.031, 1.3, 0.07, 10.3], "250 to 300": [10.3, 0.048, 3.8, 0.12, 29.3], "300 to 350": [11.3, 0.031, 2.5, 0.1, 12.4], "350 to 400": [5.3, 0.01, 0.4, 0.06, 10.2], "400 to 450": [1.7, 0.003, 0.0, 0.04, 1.7], "450 to 500": [1.4, 0.0, 0.0, 0.02, 0.5], "500 to 550": [0.6, 0.003, 0.0, 0.02, 0.2]}}, "run_times": ["r²SCAN+rVV10 relaxation, perturbation theory and Allen–Feldman sums in our DFT code, 4 runs (100 atoms): 438 to 697 s each on 16 vCPUs (AMD EPYC).", "r²SCAN+rVV10 relaxation, perturbation theory with a field and Allen–Feldman sums in our DFT code, 2 runs (100 atoms): 787 to 923 s each on 16 vCPUs (AMD EPYC)."]}